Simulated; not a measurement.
{"formula": "Ge3SiO8", "space_group": "P3_221", "property": "point defect", "of": {"defect": "F on O's site", "site": ["O", "6c", 0.1943, 0.5485, 0.9233]}, "method": {"name": "HSE06 supercell at one k-point, with the atoms relaxed from where r²SCAN left them after a search in PBEsol, and corrected for its size, with r²SCAN's changes of energy in a larger supercell of 144 atoms", "program": "VASP 6.6.1, with our DFT code for the band gap and the permittivities, and pydefect 0.10.1 for the correction", "known_error": "Twenty donors' levels were 0.13 eV from measured ones on average, but the eight deeper than 0.1 eV were 0.3 off and the worst 1.2; those tests had no larger supercell and no relaxation in the hybrid."}, "notes": ["Only the nearest neighbours are listed, so longer bonds may be left out. An element's sites are numbered in the order in which the structure lists them.", "The remaining notes are on the crystal's structure and ground state.", "The gap in r²SCAN is typically 20 to 30% too narrow, by our tests."], "caution": "Some of these results are doubtful; see the notes after them.", "values": {"host_band_gap_eV": 5.94, "stable_charges": [1, -1], "transition_levels": [{"charges": "+1/-1", "above_valence_band_eV": 4.07, "below_conduction_band_eV": 1.87}]}, "structure": {"cell": {"a": 9.944, "c": 5.6}, "sites": [["Ge", "3a", 0.2703, 0, "2/3"], ["Ge", "6c", 0.2274, 0.73, 0.0142], ["Si", "3a", 0.7774, 0, "2/3"], ["O", "6c", 0.0523, 0.7101, 0.109], ["O", "6c", 0.0579, 0.1987, 0.0944], ["O", "6c", 0.1476, 0.4494, 0.4339], ["O", "6c", 0.1943, 0.5485, 0.9233]], "relaxed_in": "r²SCAN", "starting_structure": "an ordered model of a disordered alloy, made by putting other elements into a structure from the Materials Project or the Crystallography Open Database and relaxing it with the learned potential PET-OMat"}, "ground_state": {"method": "r²SCAN", "program": "our DFT code", "energy_above_hull_meV_per_atom": 51, "magnetic_order": "none"}, "notes_on_the_results": {"notes": ["Charges from +1 to −1 were calculated, in a supercell of 72 atoms whose images lie 9.9 Å apart. There, at one mean-value k-point, away from Γ, VASP relaxed 36 defect structures with PBEsol, and then, with r²SCAN, the best at each charge that the defect held. A relaxation stops, often at its first step in the second functional, once it is predicted to gain under 4 meV more in the first or 8 meV in the second, and that gain is counted. One that runs out of steps may have up to 50 meV left. The size correction (after Kumagai and Oba) uses a static permittivity of 5.5 to 5.7 by axis. Each of three sites of O had its own search through the charges. The numbers here are for the site O4, on which the defect costs least in r²SCAN, to within 0.05 eV, at a charge of −1. Of the four sites that O has, only three were calculated.", "VASP then relaxed the perfect cell and three of the defect's structures in HSE06, on the same lattice. The perfect cell's atoms moved by up to 0.02 Å, which gained 0.06 eV, and the defect's structures were given the same moves beforehand. The valence-band top is the perfect cell's highest level, moved by r²SCAN's step from its k-point to the true top. The gap of 5.94 eV is HSE06's by our DFT code on r²SCAN's structure, plus the 0.09 eV by which relaxing widened it at the cell's k-point.", "With r²SCAN, VASP also relaxed the states that are stable or nearly so in a larger supercell, of 144 atoms whose images lie 11.4 Å apart, and corrected them likewise. That changed their energies by 0.00 eV at +1, +0.01 eV at 0 and +0.07 eV at −1. HSE06 wasn't run in that cell, and its energies at those charges are given the same changes.", "As the Fermi level rises through the gap, the defect's charge goes from +1 to −1. (+1/−1) lies 4.07 eV above the valence-band top and 1.87 eV below the conduction-band bottom. It takes more than one electron at once (negative U), and there the charge 0 lies 0.44 eV higher.", "Counting from the valence-band top, the study from r²SCAN's energies, in HSE06's gap of 5.85 eV on r²SCAN's structure, has (+1/−1) at 3.98 eV.", "At a charge of +1, it has 2 Ge at 1.87 to 1.91 Å, where O had 2 Ge at 1.74 Å. At a charge of −1, it has 1 Ge at 1.88 Å, where O had 2 Ge at 1.74 Å (of which 1 Ge is now 2.76 Å away), and lies 1.4 Å off the site.", "The defect's own relaxation in HSE06 gained 0.01 eV at +1, 0.02 eV at 0 and 0.01 eV at −1.", "The following capture's numbers are only for information, and aren't settled, since one of its two states isn't counted as stable. At a charge of −1 the defect can capture a hole from the valence-band top, which frees 3.63 eV. The atoms then move, by 12.0 amu^½ Å in mass-weighted distance, and give 2.19 eV to phonons, so the emission peaks at 1.44 eV. Of that relaxation, 0.32 eV is the correction for the cell's size, mostly for the ions' polarisation beyond it. The motion and its forces are only those within the cell. By the forces that set off that motion, the phonons' mean energy is 43 meV, and so the Huang–Rhys factor is 51. That makes the band 0.72 eV wide at half its height in the cold, and 0.88 eV at 300 K. The two states' parabolas cross 0.24 eV up, which is the classical barrier to capture without light. Any error in HSE06's gap passes into these energies. This capture is at the level (0/−1), 3.63 eV above the valence-band top and 2.31 eV below the conduction-band bottom. That isn't among the levels above, since the state at a charge of 0 misses being stable by 0.44 eV where it comes nearest. In that state, with one unpaired electron and 48% of the atoms' spin on one Ge, it has 1 Ge at 1.75 Å, where O had 2 Ge at 1.74 Å (of which 1 Ge is now 2.44 Å away), and lies 0.6 Å off the site.", "The levels on the other sites are only for information, and are from r²SCAN's energies in the first supercell, counted from HSE06's valence-band top. On O2 it costs 0.06 eV more in mid-gap, and has (+1/0) at 4.16 eV; (0/−1) at 4.60 eV. On O1 it costs 0.09 eV more in mid-gap, and has (+1/−1) at 4.34 eV.", "HSE06 often makes so wide a gap too narrow, by a few tenths of an eV or, in the widest, by over 2 eV, so levels may lie further from one edge or both than is given, and one just inside the true gap may be missed."]}, "run_times": {"this_property": ["Our DFT code, r²SCAN single point (36 atoms, 36 k-points): 34 s on 4 vCPUs (Intel Xeon 6975P-C).", "Our DFT code, HSE06 single point with band energies (36 atoms, 16 k-points, bands at 2 k-points): 92 s on 16 vCPUs (AMD EPYC).", "Our DFT code, r²SCAN single point with band energies (36 atoms, 36 k-points, bands at 4 k-points): 26 s on 4 vCPUs (AMD EPYC).", "Our DFT code, r²SCAN DFPT Γ-point phonons, permittivity and Born charges with their ground state (36 atoms, 36 k-points, further k-points of its own for the field's response): 3.3 min on 16 vCPUs (AMD EPYC).", "pydefect, finite-size charge corrections, 38 runs: 2 to 3 s each on 4 vCPUs (AMD EPYC), summing to 96 s.", "Its runs, timed or not, include those on the perfect crystal, and the semilocal search for the defect's structures."]}}